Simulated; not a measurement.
{"formula": "ScTiCu4", "space_group": "P4/mmm", "property": "surface energy and work function", "of": {"face": "(1 0 0)", "terminations": ["ScCu2, with TiCu2 at 1.60 Å beneath it as cut", "TiCu2, with ScCu2 at 1.60 Å beneath it as cut"]}, "method": {"name": "r²SCAN on a slab", "program": "dft", "known_error": "In our r²SCAN tests on four faces of Fe and Ni, work functions were 0.25 to 1.0 eV too low, and Fe's mean surface energy matched measurement; other magnets' are untested."}, "notes": ["The slab was started in the crystal's magnetic order, and no other was tried at the face.", "The surface stress is rough: in our test on one face of a metal, it went from 0.8 to 1.9 N/m with the mesh and the thickness.", "The moments are sizes, for each element's outermost atoms, however deep those lie. Each is within a sphere whose radius is about 0.4 of its atom's shortest bond, so a change in that bond at the face changes the value by that alone.", "The slab's two sides differ, so its energy and stress are their means, and any pair of numbers is in the order of the terminations.", "The slab is bare and stoichiometric. A learned potential (PET-OMat) chose its cut and starting positions, from which r²SCAN relaxed it, with its middle held. A reconstruction may have been missed, and no other thickness was tried.", "The remaining notes are on the crystal's structure and ground state.", "r²SCAN can give a metal moments that are too large, or that the real one lacks, and can choose the wrong order."], "caution": "The crystal's structure or ground state is in some doubt; see the notes after the results.", "structure": {"cell": {"a": 3.196, "c": 8.204}, "sites": [["Sc", "1a", 0, 0, 0], ["Ti", "1d", 0.5, 0.5, 0.5], ["Cu", "2g", 0, 0, 0.3347], ["Cu", "2h", 0.5, 0.5, 0.184]], "relaxed_in": "r²SCAN", "starting_structure": "a calculated one from the Alexandria database", "slab": {"atoms": 48, "thickness_A": 12.8, "surface_cell": {"a": 3.2, "b": 16.41, "gamma": 90.0}}}, "values": {"mean_surface_energy_J_per_m2": 2.1, "work_function_eV": [3.69, 4.08], "mean_tensile_surface_stress_averaged_over_directions_N_per_m": 1.1, "outer_atoms_move_out_from_slab_middle_A": [{"Sc": 0.06, "Cu": -0.17}, {"Ti": -0.12, "Cu": -0.07}], "moment_within_spheres_of_topmost_atoms_μB": [{"Ti": 0.15}, {"Ti": 1.05}], "their_moment_within_spheres_in_the_crystal_μB": [{"Ti": 0.37}, {"Ti": 0.37}]}, "ground_state": {"method": "r²SCAN", "program": "dft", "energy_above_hull_meV_per_atom": 15, "magnetic_order": "antiferromagnetic", "kind_of_order_is_decided_in_this_method": false}, "notes_on_the_results": {"notes": ["The cut breaks 15.3 Cu–Cu (2.58 Å), 15.3 Sc–Cu (2.72 Å), 15.3 Ti–Cu (2.64 Å), 3.8 Sc–Sc (3.20 Å) and 3.8 Ti–Ti (3.20 Å) bonds per nm², for the two new faces together.", "Another cut of this face gives 2.21 J/m².", "The remaining notes are on the crystal's structure and ground state.", "The magnetic order is undecided, since the lowest states are too close to rank with confidence."]}, "run_times": {"this_property": ["The learned potential PET-OMat, first guess at the structure, which DFT may not use (12 atoms): 8 s on 4 vCPUs (AMD EPYC).", "The learned potential PET-OMat, screening and relaxations of candidate slabs, 3 runs (at most 96 atoms): from 37 s (1 face) to 3.6 min (12 faces) on 16 vCPUs (AMD EPYC), summing to 6.5 min.", "r²SCAN relaxation in a fixed cell, 4 runs (spin-polarised, cell with vacuum, 4 steps): from 75 s (12 atoms, 144 k-points) to 13 min (48 atoms, 36 k-points) on 16 vCPUs (Intel Xeon), summing to 27 min.", "r²SCAN single point, 7 runs (spin-polarised): from 20 s (12 atoms, 1,156 k-points) to 15 min (48 atoms, 68 k-points, cell with vacuum) on 16 vCPUs (Intel Xeon), summing to 33 min.", "Together these used 18 vCPU-hours.", "These runs were for 4 cuts of its faces together."]}}